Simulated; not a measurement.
{"material": "amorphous SiO₂/largely crystalline HfO₂ with an oxide layer of 75% Ca and 25% Mg", "family": "dipole layers between amorphous silica and largely crystalline hafnia", "design": {"dopant": "Ca", "codopant": "Mg", "share": 25}, "added_cations_1e14_per_cm2": {"Ca": 5.44, "Mg": 1.81}, "method": "Learned potentials made this structure. NEP89 quenched the two films, and PET-MAD relaxed them, and then, with every mass set to 25 u, melted the middle of the stack at 5000 K, held it at 3200 K for 4.5 ps, cooled it to 1400 K in 9 ps and then to 100 K, and relaxed it. r²SCAN at 500 eV (PAW, Γ point, dipole correction) then relaxed it for up to 12 steps, towards 0.12 eV/Å. Atoms tagged 0 stayed where the potentials put them, and those tagged 2 moved as one body. The undoped stacks' and crystalline oxides' values were calculated beforehand in the DFT code, with the same PAW files. A threshold shift is the vacuum step of a blank, which is the same stack with a layer of HfO₂, less this stack's.", "check_against_measurements": "This method missed its check: for six elements, differences between mean shifts were 0.32 V off, where 0.25 was allowed and predicting no change gives 0.44. That supports a large change's direction, and not its size. The other quantities are unchecked. No measured shift was compared for Ca.", "limits": "There is no silicon channel, gate metal or fixed charge, and the layer was put at the interface by hand. The potentials have no explicit long-range electrostatics. PET-MAD's energies favour large dipoles more than r²SCAN's do, so it probably exaggerates differences between layers. The slab's free faces can set its gap. The melt's height is fixed by an assumed volume for each oxide, which the added thickness mostly repeats.", "note": "This is one small glass. Its step scatters from glass to glass by 0.6 to 1.2 V, depending on the layer, so only the mean of many is a prediction. A state's shares are as the DFT code divides it among the atoms, and another division would give other shares.", "zero_of_the_shifts": "The blank only adds HfO₂ to HfO₂, which should shift nothing, yet its vacuum step lies 0.26 ± 0.05 V from that of the stack with no layer, for an unknown cause. So the zero of these shifts is unsure by about that much, and those from the blank were mostly more negative than the measured ones.", "threshold_shift_of_all_cells_V": {"mean": -0.756, "standard_error": 0.079, "cells": 127, "mean_from_the_stack_with_no_layer": -0.495}, "r2SCAN": {"vacuum_step_hafnia_less_silica_eV": -0.364, "slab_gap_eV": 4.055, "highest_filled_state_shares": {"Si": 0.0, "O": 0.95, "Hf": 0.05, "Ca": 0.0, "Mg": 0.0}, "lowest_empty_state_shares": {"Si": 0.15, "O": 0.65, "Hf": 0.06, "Ca": 0.11, "Mg": 0.04}, "threshold_shift_V": -1.414, "largest_force_left_eV_per_angstrom": 0.108, "dopants": {"Ca": {"effective_coordination_number": 4.73, "oxygen_bond_angstrom": 2.362, "share_of_its_oxygens_on_Si": 0.52, "share_of_its_oxygens_on_Hf": 0.52}, "Mg": {"effective_coordination_number": 3.63, "oxygen_bond_angstrom": 1.956, "share_of_its_oxygens_on_Si": 0.62, "share_of_its_oxygens_on_Hf": 0.5}}, "Si_O_Si_bridges": 42, "oxygens_on_one_Si": 12, "O_O_bonds": 0}, "structure_from_the_learned_potentials": {"cell_angstrom": [10.5, 10.5, 28.0], "elements": "Si O O Si O O O O O O O O O O Si O O O O Si O Si O Si O O O Si O O Si O Si Si O O O O O Si O O Si Si Si Si Si O O O O O O Si Si O O O Si Si Si Si O O O O O O Si Si O O O O O Hf O O Hf Hf O O O Hf Hf O Hf O Hf O O Hf O O O O O O O O O O Hf Hf O Hf O Hf Hf Hf O O Hf O O O O O O O O Hf O O O O O O Hf O O Hf O Hf Hf O Hf O Hf Hf Hf O O O O O O O O Ca Mg O Ca Ca Ca Ca Ca O Mg O", "tags": "0110000011001011011111110101001001100110111010111110011011000011000001101222211212122212221112222212212111211111211122111211212112221111222121221111111111111111", "positions_angstrom": [[5.218, 5.362, 7.905], [3.463, 4.206, 12.622], [9.426, 3.351, 9.203], [4.324, 3.213, 6.016], [1.137, 1.319, 5.831], [6.629, 0.207, 6.034], [0.399, 10.289, 7.986], [4.559, 6.758, 7.346], [2.245, 3.358, 10.28], [5.908, 8.068, 11.52], [2.836, 3.386, 5.374], [2.194, 7.564, 6.562], [0.858, 8.186, 9.888], [7.838, 1.337, 8.151], [2.533, 2.341, 9.033], [0.198, 5.678, 9.928], [4.456, 1.588, 6.144], [9.192, 9.481, 9.805], [6.702, 8.496, 13.939], [1.068, 0.811, 12.857], [5.434, 5.473, 9.501], [3.841, 0.266, 9.13], [2.217, 0.719, 9.278], [1.898, 1.329, 15.668], [0.028, 6.51, 5.413], [10.335, 0.116, 12.073], [10.154, 7.907, 7.567], [0.518, 6.966, 10.971], [5.563, 3.87, 5.14], [4.366, 4.037, 7.438], [2.71, 3.079, 11.809], [4.326, 9.26, 6.193], [7.028, 4.199, 5.841], [9.506, 4.984, 9.069], [9.804, 7.186, 11.956], [3.38, 8.829, 8.558], [7.637, 2.713, 6.05], [4.167, 10.121, 10.639], [5.818, 3.27, 14.438], [1.472, 2.885, 6.11], [1.968, 6.838, 11.835], [7.803, 9.839, 12.057], [6.366, 9.216, 12.529], [0.607, 7.782, 6.243], [2.268, 6.818, 13.563], [0.201, 0.11, 6.364], [8.997, 10.413, 11.13], [6.522, 4.746, 11.757], [2.464, 10.477, 12.639], [9.007, 3.64, 14.69], [5.231, 10.381, 12.939], [1.792, 2.91, 7.702], [9.182, 0.542, 6.053], [6.74, 4.705, 10.187], [8.196, 2.294, 9.384], [9.522, 5.233, 7.463], [6.858, 3.186, 9.665], [1.408, 2.343, 12.449], [10.381, 8.952, 8.799], [7.81, 1.194, 6.549], [5.103, 0.162, 6.586], [3.623, 8.076, 7.132], [4.108, 2.001, 9.119], [8.546, 1.391, 10.667], [5.194, 0.178, 8.194], [0.514, 9.245, 5.529], [6.644, 5.122, 7.136], [0.252, 3.848, 5.637], [9.777, 5.136, 5.876], [3.934, 0.357, 12.068], [4.019, 1.969, 11.902], [8.309, 4.967, 5.154], [9.558, 1.501, 17.595], [5.292, 8.37, 21.036], [5.293, 5.651, 20.851], [1.795, 6.905, 22.433], [1.794, 5.652, 20.851], [8.1, 5.531, 9.788], [8.505, 3.295, 18.449], [5.29, 1.65, 22.425], [7.31, 1.689, 19.028], [3.54, 0.357, 22.789], [3.717, 9.552, 19.248], [7.041, 9.488, 21.322], [0.042, 4.242, 21.339], [1.789, 3.125, 21.043], [1.993, 6.516, 18.783], [7.038, 2.797, 22.859], [8.788, 1.65, 22.427], [8.791, 3.128, 21.046], [3.337, 1.68, 15.086], [5.483, 7.066, 14.964], [5.075, 3.237, 17.812], [7.041, 8.052, 22.855], [1.785, 0.401, 20.838], [8.796, 5.656, 20.857], [8.788, 0.403, 20.838], [1.794, 8.372, 21.035], [0.036, 9.868, 19.22], [0.039, 2.796, 22.86], [5.29, 0.399, 20.837], [8.579, 9.028, 17.33], [3.541, 4.24, 21.332], [1.944, 10.203, 18.587], [0.004, 3.662, 19.118], [5.329, 5.264, 18.446], [3.543, 8.053, 22.854], [1.84, 3.347, 18.37], [7.185, 4.324, 15.465], [9.218, 1.873, 15.609], [4.094, 6.915, 18.609], [3.337, 4.471, 19.244], [5.292, 6.904, 22.434], [6.949, 9.489, 19.28], [1.918, 8.269, 17.821], [2.844, 1.602, 18.553], [7.038, 0.355, 22.794], [3.545, 5.608, 22.806], [5.387, 0.222, 17.477], [6.722, 6.921, 18.238], [9.968, 7.263, 16.107], [3.542, 9.488, 21.318], [7.014, 4.364, 19.258], [5.185, 8.401, 16.3], [7.042, 5.608, 22.812], [1.268, 2.698, 16.357], [8.792, 8.374, 21.044], [1.81, 5.146, 17.324], [8.642, 0.006, 18.688], [5.292, 3.124, 21.04], [0.05, 5.609, 22.815], [1.788, 1.65, 22.426], [8.083, 0.523, 14.923], [5.251, 1.569, 18.83], [5.378, 8.579, 18.27], [7.592, 2.675, 16.611], [0.043, 9.49, 21.32], [0.037, 0.355, 22.795], [8.794, 6.907, 22.44], [8.889, 7.006, 17.836], [7.041, 4.242, 21.337], [8.605, 5.009, 17.143], [3.539, 2.798, 22.855], [0.046, 8.053, 22.853], [1.644, 8.125, 14.233], [3.94, 6.854, 13.727], [5.366, 5.417, 16.249], [10.48, 6.753, 18.911], [7.258, 6.091, 14.488], [5.713, 1.086, 15.425], [5.31, 3.523, 12.611], [1.668, 10.478, 16.548], [3.915, 7.706, 10.545], [0.093, 5.132, 15.636], [7.752, 6.613, 12.296], [3.482, 4.096, 15.101], [8.647, 8.859, 15.056], [0.681, 0.98, 14.465], [1.196, 8.403, 16.051], [1.785, 5.464, 14.288]]}, "structure_after_r2SCAN": {"cell_angstrom": [10.5, 10.5, 28.0], "elements": "Si O O Si O O O O O O O O O O Si O O O O Si O Si O Si O O O Si O O Si O Si Si O O O O O Si O O Si Si Si Si Si O O O O O O Si Si O O O Si Si Si Si O O O O O O Si Si O O O O O Hf O O Hf Hf O O O Hf Hf O Hf O Hf O O Hf O O O O O O O O O O Hf Hf O Hf O Hf Hf Hf O O Hf O O O O O O O O Hf O O O O O O Hf O O Hf O Hf Hf O Hf O Hf Hf Hf O O O O O O O O Ca Mg O Ca Ca Ca Ca Ca O Mg O", "tags": "0110000011001011011111110101001001100110111010111110011011000011000001101222211212122212221112222212212111211111211122111211212112221111222121221111111111111111", "positions_angstrom": [[5.218, 5.362, 7.905], [3.307, 4.158, 12.587], [9.39, 3.338, 9.209], [4.324, 3.213, 6.016], [1.137, 1.319, 5.831], [6.629, 0.207, 6.034], [0.399, 10.289, 7.986], [4.559, 6.758, 7.346], [2.161, 3.318, 10.247], [5.777, 8.027, 11.44], [2.836, 3.386, 5.374], [2.194, 7.564, 6.562], [0.834, 8.188, 9.896], [7.838, 1.337, 8.151], [2.517, 2.31, 9.022], [0.143, 5.677, 9.896], [4.456, 1.588, 6.144], [9.12, 9.443, 9.725], [6.56, 8.402, 13.846], [0.943, 0.703, 12.76], [5.4, 5.446, 9.496], [3.832, 0.242, 9.119], [2.209, 0.691, 9.232], [1.635, 1.191, 15.569], [0.028, 6.51, 5.413], [10.244, -0.014, 11.961], [10.154, 7.907, 7.567], [0.42, 6.951, 10.945], [5.563, 3.87, 5.14], [4.366, 4.037, 7.438], [2.568, 3.017, 11.786], [4.326, 9.26, 6.193], [7.028, 4.199, 5.841], [9.456, 4.967, 9.062], [9.684, 7.198, 11.891], [3.38, 8.829, 8.558], [7.637, 2.713, 6.05], [4.127, 10.101, 10.62], [5.609, 3.167, 14.338], [1.472, 2.885, 6.11], [1.847, 6.746, 11.784], [7.673, 9.772, 11.962], [6.238, 9.163, 12.459], [0.607, 7.782, 6.243], [2.134, 6.733, 13.492], [0.201, 0.11, 6.364], [8.887, 10.347, 11.062], [6.443, 4.714, 11.746], [2.352, 10.389, 12.56], [8.786, 3.529, 14.558], [5.119, 10.329, 12.916], [1.792, 2.91, 7.702], [9.182, 0.542, 6.053], [6.694, 4.676, 10.183], [8.162, 2.283, 9.394], [9.522, 5.233, 7.463], [6.819, 3.164, 9.655], [1.259, 2.244, 12.359], [10.381, 8.952, 8.799], [7.81, 1.194, 6.549], [5.103, 0.162, 6.586], [3.623, 8.076, 7.132], [4.096, 1.989, 9.124], [8.476, 1.356, 10.663], [5.194, 0.178, 8.194], [0.514, 9.245, 5.529], [6.644, 5.122, 7.136], [0.252, 3.848, 5.637], [9.777, 5.136, 5.876], [3.826, 0.311, 12.044], [3.878, 1.918, 11.882], [8.309, 4.967, 5.154], [9.265, 1.359, 17.506], [4.943, 8.201, 20.871], [4.944, 5.482, 20.686], [1.446, 6.737, 22.268], [1.445, 5.483, 20.686], [8.047, 5.504, 9.773], [8.186, 3.148, 18.328], [4.941, 1.481, 22.26], [6.964, 1.538, 18.862], [3.191, 0.188, 22.624], [3.386, 9.408, 19.086], [6.692, 9.319, 21.156], [-0.307, 4.074, 21.174], [1.44, 2.956, 20.878], [1.674, 6.36, 18.646], [6.69, 2.628, 22.694], [8.44, 1.481, 22.262], [8.443, 2.96, 20.881], [3.075, 1.581, 15.021], [5.303, 6.971, 14.861], [4.731, 3.084, 17.604], [6.692, 7.883, 22.69], [1.436, 0.233, 20.673], [8.447, 5.487, 20.692], [8.44, 0.234, 20.673], [1.445, 8.203, 20.87], [-0.315, 9.689, 19.06], [-0.309, 2.628, 22.695], [4.941, 0.23, 20.672], [8.244, 8.881, 17.172], [3.193, 4.071, 21.166], [1.6, 10.041, 18.458], [-0.326, 3.526, 18.975], [5.009, 5.118, 18.293], [3.194, 7.885, 22.689], [1.505, 3.193, 18.24], [6.988, 4.225, 15.348], [9.02, 1.784, 15.516], [3.774, 6.758, 18.451], [3.014, 4.304, 19.087], [4.944, 6.735, 22.269], [6.61, 9.337, 19.12], [1.608, 8.113, 17.701], [2.5, 1.45, 18.387], [6.69, 0.187, 22.629], [3.196, 5.44, 22.641], [5.075, 0.097, 17.331], [6.404, 6.775, 18.075], [9.738, 7.146, 15.978], [3.194, 9.32, 21.152], [6.669, 4.2, 19.091], [4.856, 8.277, 16.159], [6.694, 5.44, 22.646], [0.901, 2.516, 16.239], [8.444, 8.206, 20.878], [1.499, 4.985, 17.185], [8.304, -0.141, 18.534], [4.943, 2.955, 20.875], [-0.299, 5.44, 22.65], [1.44, 1.481, 22.261], [7.924, 0.429, 14.795], [4.906, 1.43, 18.679], [5.049, 8.435, 18.129], [7.344, 2.547, 16.466], [-0.305, 9.321, 21.154], [-0.312, 0.186, 22.63], [8.446, 6.738, 22.275], [8.599, 6.867, 17.678], [6.693, 4.074, 21.172], [8.339, 4.873, 17.022], [3.191, 2.629, 22.69], [-0.302, 7.884, 22.688], [1.488, 8.048, 14.113], [3.804, 6.803, 13.578], [5.129, 5.301, 16.091], [10.156, 6.607, 18.78], [7.117, 6.024, 14.438], [5.526, 1.022, 15.338], [5.156, 3.504, 12.531], [1.37, 10.329, 16.42], [3.764, 7.689, 10.574], [-0.128, 5.021, 15.488], [7.639, 6.59, 12.286], [3.334, 3.967, 15.082], [8.494, 8.778, 14.948], [0.483, 0.844, 14.334], [0.979, 8.254, 15.912], [1.656, 5.396, 14.246]]}, "run_times": ["melt and quench of 2 cells with the learned potential PET-MAD, 64 runs (160 atoms): 1,933 to 5,438 s each on 4 vCPUs (AMD EPYC, Intel Xeon).", "r²SCAN relaxation, 127 runs (160 atoms): 93 to 488 s each on 16 vCPUs (AMD EPYC, Intel Xeon).", "HSE06 single point, 4 runs (160 atoms): 426 to 916 s each on 16 vCPUs (AMD EPYC, Intel Xeon)."]}